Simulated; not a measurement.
{"formula": "LiAsO3", "space_group": "R-3", "property": "electric field gradients and quadrupole couplings", "method": {"name": "r²SCAN", "program": "dft", "known_error": "In our tests on 74 crystals, 83 quadrupole couplings of various elements lay typically 10% from the measured ones, and within 25% four times in five, though small ones can be far off."}, "notes": ["The gradients are for atoms at rest. Vzz is the tensor's principal value of largest size. A coupling is the size of eQVzz/h, for the isotope's tabulated quadrupole moment Q (Stone, IAEA, INDC(NDS)-0833, 2021).", "The remaining notes are on the crystal's structure and ground state.", "The gap in r²SCAN is typically 20 to 30% too narrow, by our tests."], "caution": "Some of these results are doubtful; see the notes after them.", "structure": {"cell": {"a": 4.814, "c": 14.187}, "sites": [["Li", "6c", 0, 0, 0.134], ["As", "6c", 0, 0, 0.3387], ["O", "18f", 0.0079, 0.3762, 0.9274]], "relaxed_in": "r²SCAN", "starting_structure": "a measured one from the Crystallography Open Database"}, "values": {"sites": {"Li": {"Vzz_1e21_V_per_m2": 0.069, "asymmetry": 0.0, "isotope": "7Li", "quadrupole_coupling_size_MHz": 0.066, "highest_NQR_line_MHz": 0.033}, "As": {"Vzz_1e21_V_per_m2": 1.52, "asymmetry": 0.0, "Vzz_axis": "along c", "isotope": "75As", "quadrupole_coupling_size_MHz": 11.5, "highest_NQR_line_MHz": 5.73}, "O": {"Vzz_1e21_V_per_m2": -11.4, "asymmetry": 0.85, "isotope": "17O", "quadrupole_coupling_size_MHz": 7.06, "highest_NQR_line_MHz": 1.91}}}, "ground_state": {"method": "r²SCAN", "program": "dft", "energy_above_hull_meV_per_atom": 0, "magnetic_order": "none"}, "notes_on_the_results": {"notes": ["By Löwdin's projections, As's p orbital along the axis of Vzz holds 0.66 electrons, and the two across it 0.67 each on average. These counts move charge from anions to cations, so they compare only between sites with like neighbours, and to about 0.03 electron. In our tests an imbalance of under 0.2 electron followed the gradient poorly.", "Where the asymmetry is near 1, Vzz's sign and axis say little.", "The remaining notes are on the crystal's structure and ground state.", "Learned potentials relaxed some other structures of this formula and put them higher, and DFT didn't calculate them, so one may still be lower."]}, "run_times": {"this_property": ["r²SCAN single point with electric field gradients (10 atoms, 432 k-points): 7 s on 4 vCPUs (AMD EPYC).", "r²SCAN single point (10 atoms, 432 k-points): 8 s on 4 vCPUs (AMD EPYC).", "Together these used 60 vCPU-seconds."]}}